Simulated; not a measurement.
{"fragment": "CH2CH2OH", "formula": "C2H5O", "covered_by": "CH3*, 6 in the cell, or 5.9 a nm²", "face": "Ru(0001)", "about": "Part of a network of reactions for the thermal atomic layer deposition of Ru on itself. The slab was cut from the crystal at rev-vdW-DF2's lattice (a = 2.711, c = 4.276 Å), and is 6.4 Å thick, with its lowest 50% of atoms held. In rev-vdW-DF2's tests of this slab with Cl, CO and an adatom, a finer k-mesh than the energies' moved an energy of adsorption by up to 0.01 eV (0.5%), a wider cell (where the site was the same) by 0.01 eV (0.6%), and more held layers by 0.07 eV (3.3%), where the percentages are of those energies' mean size.", "method": "Plane-wave PAW DFT in our DFT code. rev-vdW-DF2 made the structures and vibrations, from starts that learned potentials proposed, and r²SCAN+rVV10, optB88-vdW and RPBE are single points on those structures. optB88-vdW is close kin to rev-vdW-DF2, so their agreement shows little. RPBE has no dispersion, so it binds large fragments too weakly, to the slab and to each other. A star marks what is adsorbed. Energies are electronic, with no zero-point energy unless they say so. PET-MAD ran with D3 dispersion. The slab is Ru64, with its lowest 32 atoms held, in a cell of 1.02 nm² by 22.5 Å, with a dipole correction. Its k-mesh is 2×2 shifted for structures and 3×3 shifted for energies, which are extrapolated from a Gaussian smearing of 0.2 eV. Each energy had a search for lower electronic states. rev-vdW-DF2's also tested for a magnet, and the other methods have spin only where it found one. In a bond or a structure the slab's atoms are marked (s) and the layer's (l), and z is from the slab's highest atom under the layer alone. Atoms count as bonded within 1.22 times the sum of their covalent radii plus 0.1 Å, and hollows of different stacking aren't told apart. Wavenumbers are with the slab held still, so by the reduced mass the stretch of a bond to one of its atoms is too low, by up to about half where that atom is much the lighter. The layer is held still too, so the stretch of a heavy atom's bond to one of its light atoms can be several times too low. The layer's copies are spectators, and whatever the equation names is added to them. Every structure has that same count, which stay whole on the slab but are arranged anew, and its energy is taken against the layer alone, as its own search arranged it, which needn't be the lowest way. What is added can squeeze the spectators into the rest of a small cell, which can cost more than on a wide face at this coverage. Only a metal atom that is added, bare or in a complex, may bond to spectators, and not if one of its ligands is their like. Any other bond to one counts as another species, and so as another step. Whether such a layer would form, or last at a process's temperature, isn't tested here.", "the_layer_alone_in_rev-vdW-DF2": {"copies_by_their_bonds": {"C to 3 Ru": 4, "C to 2 Ru": 2}}, "known_errors": ["Against 9 binding energies of H, O and small molecules on Ru, Rh and Ir, derived from measurements, the mean absolute error was 0.33 eV (29% of the mean size) in rev-vdW-DF2, 0.49 (43%) in r²SCAN+rVV10, 0.33 (29%) in optB88-vdW and 0.29 (25%) in RPBE. In rev-vdW-DF2, all of them were too strong. RPBE's error is mostly that of NH₃ and two alkanes, which it binds too weakly or not at all. In rev-vdW-DF2, 7 differences between them of over 0.2 eV (0.61 on average) were 25% off, and 100% had the right sign. So rev-vdW-DF2 missed our pass mark (0.2 eV and 25%, with differences under 50% off and 85% right in sign). Trends between faces are barely tested. No measured case had a halogen, a precursor or a large ligand, or was on Mo or a compound.", "That check is of clean faces. Among spectators only two values were checked, water's binding among O on Ru and CO's barrier to burning among O on Rh (with 0.44 of a layer, against the measured 0.5), and the mean absolute error was 0.18 eV (20% of the mean size) in rev-vdW-DF2, 0.33 (37%) in r²SCAN+rVV10, 0.18 (21%) in optB88-vdW and 0.27 (30%) in RPBE. These are too few for a pass.", "A lower arrangement may exist. A fragment that is no step's reactant has seldom had such a start.", "Of 161 random states and tops on covered faces, a search twice as long from another seed found one lower by over 0.1 eV for 29 (18%), by 1.12 eV at most, and only a higher one for 25. It found one for 1 of the 2 that had none.", "In 14 random cases with no spin in the narrower cells, VASP's r²SCAN+rVV10 gave the saddles' heights over their two ends within 0.008 eV of this program's on average (1.0% of their mean size), and 0.04 eV at worst."], "search": "The learned potential PET-MAD relaxed 72 starts, and then 32 changes to the lowest. Some were set aside, as a spectator broke up (14 starts); it broke up (3 starts). Another learned potential relaxed the lowest again. DFT relaxed 5 of the proposed structures.", "reaction": "2 CH4(g) + H2O(g) → CH2CH2OH* + 2.5 H2(g)", "its_energy_eV": {"covered": {"rev-vdW-DF2": 1.53, "r²SCAN+rVV10": 1.6, "optB88-vdW": 1.36, "RPBE": 2.94, "range": "1.58 eV, 85% of their mean size (0.24 eV without RPBE)", "signs": "agree"}, "clean": {"rev-vdW-DF2": 1.19, "r²SCAN+rVV10": 1.17, "optB88-vdW": 1.22, "RPBE": 2.5}}, "rise_from_the_clean_face_eV": {"rev-vdW-DF2": 0.34, "r²SCAN+rVV10": 0.43, "optB88-vdW": 0.14, "RPBE": 0.44, "range": "0.30 eV, 89% of their mean size (0.29 eV without RPBE)", "signs": "agree"}, "in_rev-vdW-DF2": {"bonded": "C to 1 Ru; O to 1 Ru", "bonded_on_the_clean_face": "C to 2 Ru; H to 1 Ru; O to 1 Ru", "bonds_to_the_slab_Å": {"C1–Ru(s)": [2.18], "O7–Ru(s)": [2.2]}, "own_bonds_Å": {"C1–H2": 1.1, "C1–H3": 1.1, "C1–C4": 1.51, "C4–H5": 1.1, "C4–H6": 1.11, "C4–O7": 1.46, "O7–H8": 0.98}, "bader_charge_e": -0.28, "bader_charges_e": {"C1": -0.19, "H2": -0.04, "H3": -0.01, "C4": 0.44, "H5": 0.01, "H6": 0.0, "O7": -1.07, "H8": 0.58}, "work_function_eV": {"the_layer_alone": 3.84, "with_it": 3.83}, "wavenumbers_cm-1": "144 163 180 236 281 374 484 518 607 847 898 1004 1032 1101 1215 1305 1328 1401 1443 2898 2917 2953 3003 3508", "to_the_nearest_spectators_Å": ["H5–H(l) 1.82", "H8–C(l) 2.03", "H2–H(l) 2.08"], "structure_Å": "C1 0.00 0.00 2.20; H2 -0.81 -0.70 2.45; H3 0.93 -0.44 2.60; C4 -0.24 1.31 2.91; H5 0.69 1.86 3.10; H6 -0.74 1.17 3.89; O7 -1.08 2.26 2.17; H8 -2.02 2.11 2.38; Ru(s) 0.25 -0.06 0.03; Ru(s) -1.07 2.26 -0.03; H(l) 2.17 1.99 2.04; C(l) -4.01 2.49 2.18; H(l) -0.56 -2.75 2.11"}, "run_times": ["a search for a fragment's layers with the learned potential PET-MAD (120 atoms): 2,572 s on 16 vCPUs (AMD EPYC).", "anneals by molecular dynamics, and relaxations with a learned potential, and not DFT (88 atoms): 100 s on one shared H100.", "relaxations with a learned potential, and not DFT, 2 runs (88 to 96 atoms): 1 to 2 s each on one shared H100.", "rev-vdW-DF2 relaxation of a slab in our DFT code, 9 runs (88 to 96 atoms): 51 to 272 s each on 16 vCPUs (AMD EPYC, Intel Xeon).", "rev-vdW-DF2 single point on a slab in our DFT code, with a search for lower electronic states, 3 runs (88 to 96 atoms): 33 to 516 s each on 16 vCPUs (AMD EPYC, Intel Xeon).", "a search for a fragment's poses with the learned potential PET-MAD (72 atoms): 469 s on 16 vCPUs (AMD EPYC).", "a search for a fragment's poses among spectators with the learned potential PET-MAD (96 atoms): 457 s on 16 vCPUs (AMD EPYC).", "r²SCAN+rVV10 single point on a slab in our DFT code, with a search for lower electronic states, 2 runs (88 to 96 atoms): 124 to 178 s each on 16 vCPUs (AMD EPYC).", "optB88-vdW single point on a slab in our DFT code, with a search for lower electronic states, 2 runs (88 to 96 atoms): 43 to 50 s each on 16 vCPUs (AMD EPYC).", "RPBE single point on a slab in our DFT code, with a search for lower electronic states, 2 runs (88 to 96 atoms): 45 to 48 s each on 16 vCPUs (AMD EPYC).", "rev-vdW-DF2 force constants of an adsorbate by finite differences in our DFT code, 2 runs (96 atoms): 559 to 665 s each on 16 vCPUs (Intel Xeon)."]}